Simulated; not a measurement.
{"formula": "C6H15ClN2S", "space_group": "P-1", "property": "Bader charges", "method": {"name": "r²SCAN+rVV10, with Bader's analysis of the density", "program": "our DFT code", "known_error": "In our tests on over 100 crystals, our DFT code's and VASP's mean charges of an element differed by 0.01 e in the median, and by about 0.3 e at most, in perchlorates, where our DFT code's match a calculation with all the electrons."}, "notes": ["Sites are numbered by element in the order of the structure's list, and are given only where an element's atoms differ by 0.05 e or more.", "A Bader charge is not an oxidation state: in a salt it's usually smaller, and in an alloy it also counts how the atoms share the space.", "Our own script averages the atoms' charges, and gives any maximum of the density on a bond between two like atoms of a non-metal or metalloid to those atoms.", "The remaining notes are on the crystal's structure and ground state.", "In a crystal of molecules, the gap in r²SCAN+rVV10 was typically 35 to 45% narrower than by G₀W₀ in our tests."], "structure": {"cell": {"a": 5.93, "b": 7.454, "c": 10.591, "alpha": 80.59, "beta": 79.86, "gamma": 88.17}, "sites": [["C", "2i", 0.0992, 0.0983, 0.3098], ["C", "2i", 0.1109, 0.264, 0.6155], ["C", "2i", 0.2073, 0.6136, 0.2434], ["C", "2i", 0.2271, 0.9291, 0.2763], ["C", "2i", 0.2431, 0.7534, 0.7624], ["C", "2i", 0.3468, 0.6874, 0.8805], ["H", "2i", 0.0147, 0.9264, 0.5965], ["H", "2i", 0.0169, 0.184, 0.8109], ["H", "2i", 0.0334, 0.1672, 0.1172], ["H", "2i", 0.0293, 0.2978, 0.53], ["H", "2i", 0.0957, 0.5182, 0.2166], ["H", "2i", 0.2081, 0.3794, 0.6282], ["H", "2i", 0.2273, 0.1966, 0.3183], ["H", "2i", 0.2245, 0.1473, 0.6069], ["H", "2i", 0.2726, 0.5543, 0.3311], ["H", "2i", 0.2884, 0.7702, 0.956], ["H", "2i", 0.2961, 0.5454, 0.9167], ["H", "2i", 0.3279, 0.8785, 0.3517], ["H", "2i", 0.3513, 0.6523, 0.1653], ["H", "2i", 0.3419, 0.9554, 0.1826], ["H", "2i", 0.5329, 0.691, 0.8581], ["N", "2i", 0.0382, 0.8292, 0.7869], ["N", "2i", 0.0711, 0.7789, 0.2683], ["S", "2i", 0.3752, 0.7268, 0.6123], ["Cl", "2i", 0.241, 0.1824, 0.9306]], "relaxed_in": "r²SCAN+rVV10", "starting_structure": "a measured one from the Crystallography Open Database"}, "values": {"mean_charges_e": {"C": 0.22, "H": 0.13, "N": -1.21, "S": -0.1, "Cl": -0.76}, "charges_of_unlike_sites_e": {"C1": 0.35, "C2": 0.24, "C3": 0.24, "C4": 0.26, "C5": 0.29, "C6": -0.03, "H1": 0.06, "H2": 0.49, "H3": 0.49, "H4": 0.06, "H5": 0.06, "H6": 0.09, "H7": 0.08, "H8": 0.07, "H9": 0.07, "H10": 0.06, "H11": 0.09, "H12": 0.07, "H13": 0.1, "H14": 0.1, "H15": 0.04, "N1": -1.32, "N2": -1.09}, "mean_basin_volumes_Å3": {"C": 8.9, "H": 5.6, "N": 10.7, "S": 32.6, "Cl": 35.0}}, "ground_state": {"method": "r²SCAN+rVV10", "program": "our DFT code", "energy_above_hull_meV_per_atom": 117, "magnetic_order": "none"}, "notes_on_the_results": {"notes": ["The remaining notes are on the crystal's structure and ground state.", "Its volume ends 7% smaller than in the measured structure from which it began. The calculation leaves out thermal and zero-point expansion."]}, "run_times": {"this_property": ["Our DFT code, r²SCAN+rVV10 single point with Bader charges (50 atoms, 90 k-points): 28 s on 16 vCPUs (AMD EPYC)."]}}